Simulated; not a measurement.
{"formula": "CaYMgAg", "space_group": "P4mm", "property": "relaxed structure and formation energy", "method": {"name": "r²SCAN", "program": "dft", "known_error": "On alloys and other crystals with few anions or none in our tests, it missed measured formation enthalpies by 0.05 eV per atom and volumes by 1.5% on average. Its competing phases and elements may have used any of our builds. Put on one zero, their energies agreed within 0.13 meV per atom in nine of ten, but about one magnetic run in fifty ended in another state."}, "notes": ["A learned potential took the relaxation's first steps, and DFT finished it. No distortion of lower symmetry was looked for, except any that an order of spins or orbitals brings, so the crystal may be unstable against one.", "The hull is built from a list of measured and predicted phases of these elements, in the same method. Most of those were relaxed by a learned potential and then loosely by DFT, which in a few left the potential's cell as it was.", "In our tests the cohesive energies of 22 transition metals missed by 0.4 eV per atom on average, and a compound carries its elements' errors in proportion.", "The states at the Fermi level are averaged over about 0.1 eV.", "Our list of phases has no other structure of this formula, so none was compared."], "structure": {"cell": {"a": 3.725, "c": 7.73}, "sites": [["Ca", "1a", 0, 0, 0], ["Y", "1a", 0, 0, 0.4575], ["Mg", "1b", 0.5, 0.5, 0.717], ["Ag", "1b", 0.5, 0.5, 0.2496]], "relaxed_in": "r²SCAN", "before_relaxation": {"source": "a calculated one from the Alexandria database", "space_group": "P4mm", "cell": {"a": 3.744, "c": 7.679}, "sites": [["Ca", "1a", 0, 0, 0], ["Y", "1a", 0, 0, 0.464], ["Mg", "1b", 0.5, 0.5, 0.7197], ["Ag", "1b", 0.5, 0.5, 0.2515]]}}, "values": {"formation_energy_eV_per_atom": -0.193, "energy_above_hull_meV_per_atom": 28, "cohesive_energy_eV_per_atom": 2.89, "band_gap_eV": 0.0, "states_at_fermi_level_per_eV_per_atom": 0.65, "unenhanced_sommerfeld_coefficient_mJ_per_K2_per_mol_of_atoms": 1.53, "density_g_per_cm3": 4.04, "volume_Å3_per_atom": 26.81, "magnetic_order": "none", "dimensions_of_bonding": 3, "is_polar": true, "nearest_neighbours_Å": {"Y–Ag": 3.09, "Ca–Ag": 3.26, "Y–Mg": 3.31}, "neighbours": {"Ca": "4 Ag at 3.26 Å, 4 Mg at 3.42 Å, 1 Y at 3.54 Å and 4 Ca at 3.72 Å", "Y": "4 Ag at 3.09 Å, 4 Mg at 3.31 Å, 1 Ca at 3.54 Å and 4 Y at 3.72 Å", "Mg": "4 Y at 3.31 Å, 4 Ca at 3.42 Å and 1 Ag at 3.61 Å", "Ag": "4 Y at 3.09 Å, 4 Ca at 3.26 Å and 1 Mg at 3.61 Å"}, "shortest_distances_of_other_pairs_Å": {"Mg–Mg": 3.72, "Ag–Ag": 3.72}, "lowest_mixture_of_other_formulas": [{"formula": "Ca5Ag3", "space_group": "I4/mcm", "share_of_atoms": 0.4, "formation_energy_eV_per_atom": -0.257, "structure_is_from": "the Materials Project"}, {"formula": "YMg", "space_group": "Pm-3m", "share_of_atoms": 0.3, "formation_energy_eV_per_atom": -0.112, "structure_is_from": "the Materials Project"}, {"formula": "YMgAg", "space_group": "P-62m", "share_of_atoms": 0.3, "formation_energy_eV_per_atom": -0.284, "structure_is_from": "the Materials Project"}], "energy_above_that_mixture_meV_per_atom": 28}, "notes_on_the_results": {"notes": ["The formation energy is relative to fcc Ca, hcp Y (ferromagnetic in r²SCAN, unlike the real metal; the moments lower that metal by about 40 meV per Y atom), hcp Mg and fcc Ag.", "No lower state came from starting with parallel or opposed spins."]}, "run_times": {"relaxation_and_ground_state": ["The learned potential PET-MAD, first guess at the structure, which DFT may not use (4 atoms): 13 s on 4 vCPUs (AMD EPYC).", "r²SCAN single point, 12 runs: from 5 s (4 atoms, 300 k-points, light settings) to 24 s (8 atoms, 196 k-points, spin-polarised, light settings) on 4 vCPUs (AMD EPYC), summing to 2.2 min.", "r²SCAN relaxation (4 atoms, 384 k-points, 5 steps): 14 s on 4 vCPUs (AMD EPYC).", "r²SCAN relaxation (4 atoms, 1,960 k-points, 5 steps): 14 s on 16 vCPUs (Intel Xeon).", "r²SCAN single point with band energies (4 atoms, 432 k-points, bands at 205 k-points): 20 s on 4 vCPUs (AMD EPYC).", "Together these used 16 vCPU-minutes."]}}